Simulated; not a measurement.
{"material": "amorphous SiO₂/largely crystalline HfO₂ with an oxide layer of 50% Ba and 50% Tl, at 10.9×10¹⁴ cations/cm²", "family": "thinner and thicker dipole layers between amorphous silica and largely crystalline hafnia", "design": {"dopant": "Tl", "codopant": "Ba", "share": 50, "cations": 12}, "added_cations_1e14_per_cm2": {"Ba": 5.44, "Tl": 5.44}, "method": "Learned potentials made this structure. NEP89 quenched the two films, and PET-MAD relaxed them, and then, with every mass set to 25 u, melted the middle of the stack at 5000 K, held it at 3200 K for 4.5 ps, cooled it to 1400 K in 9 ps and then to 100 K, and relaxed it. r²SCAN at 500 eV (PAW, Γ point, dipole correction) then relaxed it for up to 12 steps, towards 0.12 eV/Å. Atoms tagged 0 stayed where the potentials put them, and those tagged 2 moved as one body. The undoped stacks' and crystalline oxides' values were calculated beforehand in the DFT code, with the same PAW files. A threshold shift is the vacuum step of a blank, which is the same stack with a layer of HfO₂, less this stack's. The blank's layer has as many cations as this one. What HSE06 adds to the blank is taken from a blank with eight. No cell was tested for whether bonds still join the silica to the hafnia.", "check_against_measurements": "At this dose the method failed its check. With La, Al and Y, mean shifts from the blank were 0.37 V off, where predicting no shift gives 0.29, though the three came out in the measured order. From the stack with no layer, which wasn't the check's zero, they were 0.20 V off. The measured values were interpolated or scaled from other doses, and the other elements and quantities are unchecked at this one. No measured shift was compared for Ba. No measured shift was compared for Tl.", "limits": "There is no silicon channel, gate metal or fixed charge, and the layer was put at the interface by hand. The potentials have no explicit long-range electrostatics. PET-MAD's energies favour large dipoles more than r²SCAN's do, so it probably exaggerates differences between layers. The slab's free faces can set its gap. The melt's height is fixed by an assumed volume for each oxide, which the added thickness mostly repeats.", "note": "This is one small glass. Its step scatters from glass to glass by 0.6 to 1.2 V, depending on the layer, so only the mean of many is a prediction. A state's shares are as the DFT code divides it among the atoms, and another division would give other shares.", "zero_of_the_shifts": "The blank only adds HfO₂ to HfO₂, which should shift nothing, yet its vacuum step lies 0.41 ± 0.05 V from that of the stack with no layer, for an unknown cause. So the zero of these shifts is unsure by about that much, and those from the blank were mostly more negative than the measured ones.", "threshold_shift_of_all_cells_V": {"mean": -1.543, "standard_error": 0.081, "cells": 124, "mean_from_the_stack_with_no_layer": -1.138}, "r2SCAN": {"vacuum_step_hafnia_less_silica_eV": -0.46, "slab_gap_eV": 3.108, "highest_filled_state_shares": {"Si": 0.03, "O": 0.65, "Hf": 0.0, "Tl": 0.31, "Ba": 0.01}, "lowest_empty_state_shares": {"Si": 0.02, "O": 0.32, "Hf": 0.01, "Tl": 0.54, "Ba": 0.11}, "threshold_shift_V": -2.101, "largest_force_left_eV_per_angstrom": 0.114, "dopants": {"Ba": {"effective_coordination_number": 4.41, "oxygen_bond_angstrom": 2.615, "share_of_its_oxygens_on_Si": 0.48, "share_of_its_oxygens_on_Hf": 0.52}, "Tl": {"effective_coordination_number": 3.71, "oxygen_bond_angstrom": 2.633, "share_of_its_oxygens_on_Si": 0.79, "share_of_its_oxygens_on_Hf": 0.26}}, "Si_O_Si_bridges": 42, "oxygens_on_one_Si": 12, "O_O_bonds": 0}, "structure_from_the_learned_potentials": {"cell_angstrom": [10.5, 10.5, 31.0], "elements": "Si O O O O O Si Si Si O O Si O O O O Si O Si O O Si Si O O O Si O O Si O O Si Si O Si O Si O O Si Si Si O O O O O Si O O O O O O O O O Si O O O Si O Si O Si O O O Si O Hf Hf Hf O O O O O O O O O O O O Hf Hf Hf O O Hf Hf Hf O Hf Hf O Hf Hf O O O O O Hf O O O Hf Hf O Hf O O O Hf O Hf O O O O O O O O Hf O O O O O O Hf Hf Hf O Hf O O O O Tl O Ba O Ba Tl O Tl Ba O Ba Tl O O Ba O Tl O Tl O Ba", "tags": "111000101110100101011000000101000111100011001001010100101011011010010101222211222112211111121122212121211122111121112212211112222212212122211122111111111111111111111", "positions_angstrom": [[8.011, 4.825, 11.151], [8.994, 5.41, 9.95], [5.189, 9.792, 10.302], [1.648, 9.165, 5.684], [3.771, 7.743, 5.307], [7.476, 1.032, 5.947], [1.965, 3.812, 11.097], [8.667, 5.42, 8.361], [6.164, 5.854, 13.102], [1.737, 2.2, 11.283], [7.106, 3.715, 10.398], [5.131, 8.196, 6.094], [0.928, 10.498, 12.642], [7.151, 5.95, 8.241], [3.136, 3.356, 7.25], [5.279, 8.899, 14.442], [9.757, 3.975, 6.338], [7.086, 5.998, 11.738], [4.71, 3.02, 7.222], [5.124, 2.336, 11.438], [1.792, 4.214, 9.511], [0.182, 9.459, 6.3], [2.316, 7.725, 6.003], [6.136, 0.165, 7.97], [9.752, 8.157, 5.963], [8.655, 4.036, 7.527], [6.038, 0.501, 6.41], [2.571, 10.268, 10.458], [9.465, 2.635, 5.533], [10.253, 5.225, 12.99], [4.958, 1.707, 6.284], [1.26, 6.576, 5.584], [10.224, 6.617, 6.148], [3.776, 9.197, 10.774], [0.029, 4.972, 14.545], [6.022, 2.529, 10.108], [2.474, 0.076, 15.76], [5.891, 5.716, 7.252], [1.317, 1.88, 8.551], [0.708, 3.971, 7.055], [6.554, 10.208, 9.48], [4.418, 3.371, 12.489], [0.189, 0.71, 8.71], [9.818, 6.382, 7.72], [4.884, 6.784, 12.828], [0.458, 9.828, 7.876], [9.933, 0.17, 5.585], [6.955, 1.205, 10.087], [9.016, 1.282, 6.301], [8.959, 4.267, 12.348], [6.062, 6.858, 6.078], [0.058, 0.396, 10.277], [9.345, 1.273, 7.922], [4.539, 5.926, 8.143], [3.52, 7.796, 9.939], [2.402, 7.455, 7.613], [3.072, 7.444, 14.599], [9.585, 5.311, 5.41], [1.425, 0.602, 11.272], [0.983, 4.605, 12.065], [4.741, 8.423, 7.664], [3.621, 8.94, 12.355], [3.32, 0.982, 16.816], [5.104, 2.772, 8.766], [4.197, 8.045, 13.61], [5.697, 9.625, 5.587], [1.774, 3.389, 8.12], [10.033, 6.754, 12.548], [5.662, 4.224, 6.652], [5.598, 4.309, 13.143], [3.788, 7.325, 8.42], [7.756, 9.218, 9.692], [4.403, 4.539, 25.254], [7.904, 9.791, 25.272], [6.153, 1.874, 24.157], [7.903, 0.759, 23.879], [9.567, 6.938, 18.142], [8.013, 7.458, 20.052], [6.155, 8.497, 25.641], [4.404, 3.286, 23.669], [7.907, 8.541, 23.686], [4.218, 2.458, 19.949], [9.997, 10.13, 18.596], [6.151, 5.686, 25.686], [6.15, 0.44, 25.693], [2.66, 7.364, 22.109], [6.204, 2.255, 21.981], [0.924, 8.411, 21.63], [4.207, 8.604, 21.427], [6.213, 6.131, 20.002], [9.664, 4.598, 21.748], [4.403, 0.758, 23.872], [9.682, 5.979, 20.175], [0.892, 3.432, 21.528], [4.403, 9.793, 25.269], [0.903, 0.76, 23.872], [0.903, 4.54, 25.259], [7.896, 3.474, 21.486], [4.406, 8.538, 23.685], [8.035, 8.693, 21.599], [7.902, 4.538, 25.257], [2.664, 0.686, 18.326], [2.653, 0.443, 25.69], [0.913, 1.863, 20.101], [7.81, 9.984, 20.05], [2.595, 4.571, 21.449], [2.655, 7.129, 24.166], [9.65, 3.247, 25.632], [8.338, 2.265, 19.834], [4.656, 10.31, 20.555], [4.534, 3.633, 21.524], [2.951, 0.978, 20.329], [9.656, 8.499, 25.642], [8.601, 8.667, 18.416], [9.587, 7.274, 21.994], [2.275, 9.73, 21.131], [7.904, 6.014, 23.874], [9.652, 1.877, 24.161], [0.688, 4.634, 19.755], [9.655, 7.13, 24.167], [2.655, 5.687, 25.687], [2.644, 2.074, 22.063], [9.634, 2.039, 22.051], [0.969, 7.197, 20.061], [4.552, 5.002, 19.929], [2.654, 3.247, 25.624], [0.899, 3.287, 23.675], [9.654, 0.442, 25.694], [2.653, 1.876, 24.155], [7.903, 3.287, 23.672], [2.514, 5.436, 17.846], [9.653, 5.687, 25.687], [0.905, 6.012, 23.873], [6.311, 6.436, 18.078], [0.904, 8.537, 23.685], [9.61, 0.822, 20.293], [0.903, 9.794, 25.268], [6.154, 7.129, 24.165], [6.152, 3.245, 25.626], [2.672, 5.852, 19.721], [6.111, 7.736, 21.804], [7.95, 4.909, 19.783], [4.405, 6.012, 23.868], [2.653, 8.499, 25.639], [1.262, 1.645, 14.451], [9.839, 9.778, 21.614], [6.169, 1.23, 18.968], [4.106, 7.502, 19.782], [9.803, 8.096, 10.434], [5.473, 0.916, 14.506], [3.46, 4.269, 11.508], [7.707, 8.717, 14.349], [4.857, 8.226, 16.992], [7.528, 8.87, 16.849], [1.072, 3.112, 17.816], [1.452, 8.867, 17.694], [4.874, 0.486, 16.846], [6.285, 4.783, 21.697], [2.736, 4.875, 15.195], [3.587, 2.696, 13.656], [0.781, 8.404, 14.368], [6.943, 6.231, 14.439], [8.628, 1.386, 12.335], [3.128, 2.567, 16.541], [8.111, 5.558, 16.57]]}, "structure_after_r2SCAN": {"cell_angstrom": [10.5, 10.5, 31.0], "elements": "Si O O O O O Si Si Si O O Si O O O O Si O Si O O Si Si O O O Si O O Si O O Si Si O Si O Si O O Si Si Si O O O O O Si O O O O O O O O O Si O O O Si O Si O Si O O O Si O Hf Hf Hf O O O O O O O O O O O O Hf Hf Hf O O Hf Hf Hf O Hf Hf O Hf Hf O O O O O Hf O O O Hf Hf O Hf O O O Hf O Hf O O O O O O O O Hf O O O O O O Hf Hf Hf O Hf O O O O Tl O Ba O Ba Tl O Tl Ba O Ba Tl O O Ba O Tl O Tl O Ba", "tags": "111000101110100101011000000101000111100011001001010100101011011010010101222211222112211111121122212121211122111121112212211112222212212122211122111111111111111111111", "positions_angstrom": [[8.046, 4.807, 11.121], [9.045, 5.381, 9.936], [5.17, 9.822, 10.28], [1.648, 9.165, 5.684], [3.771, 7.743, 5.307], [7.476, 1.032, 5.947], [1.951, 3.77, 11.106], [8.667, 5.42, 8.361], [6.211, 6.03, 12.998], [1.811, 2.146, 11.27], [7.115, 3.755, 10.321], [5.131, 8.196, 6.094], [0.945, 10.388, 12.543], [7.151, 5.95, 8.241], [3.136, 3.356, 7.25], [5.334, 9.243, 14.233], [9.757, 3.975, 6.338], [7.186, 6.044, 11.672], [4.71, 3.02, 7.222], [5.169, 2.444, 11.451], [1.782, 4.196, 9.523], [0.182, 9.459, 6.3], [2.316, 7.725, 6.003], [6.136, 0.165, 7.97], [9.752, 8.157, 5.963], [8.655, 4.036, 7.527], [6.038, 0.501, 6.41], [2.538, 10.26, 10.313], [9.465, 2.635, 5.533], [10.19, 5.077, 13.033], [4.958, 1.707, 6.284], [1.26, 6.576, 5.584], [10.224, 6.617, 6.148], [3.748, 9.228, 10.707], [-0.048, 4.753, 14.579], [6.037, 2.559, 10.098], [2.167, 0.135, 15.54], [5.891, 5.716, 7.252], [1.317, 1.88, 8.551], [0.708, 3.971, 7.055], [6.549, 10.226, 9.484], [4.447, 3.472, 12.494], [0.189, 0.71, 8.71], [9.818, 6.382, 7.72], [5.064, 7.084, 12.618], [0.458, 9.828, 7.876], [9.933, 0.17, 5.585], [6.942, 1.222, 10.089], [9.016, 1.282, 6.301], [8.903, 4.148, 12.333], [6.062, 6.858, 6.078], [0.028, 0.426, 10.269], [9.345, 1.273, 7.922], [4.539, 5.926, 8.143], [3.525, 7.791, 9.935], [2.402, 7.455, 7.613], [3.327, 7.563, 14.556], [9.585, 5.311, 5.41], [1.428, 0.562, 11.206], [0.929, 4.467, 12.104], [4.741, 8.423, 7.664], [3.528, 9.043, 12.288], [2.923, 1.129, 16.579], [5.104, 2.772, 8.766], [4.318, 8.248, 13.483], [5.697, 9.625, 5.587], [1.774, 3.389, 8.12], [9.976, 6.591, 12.591], [5.662, 4.224, 6.652], [5.551, 4.53, 13.087], [3.788, 7.325, 8.42], [7.743, 9.23, 9.702], [4.016, 4.756, 24.992], [7.516, 10.009, 25.01], [5.766, 2.092, 23.895], [7.516, 0.977, 23.618], [9.171, 7.151, 17.879], [7.631, 7.677, 19.803], [5.767, 8.715, 25.379], [4.017, 3.504, 23.407], [7.519, 8.758, 23.425], [3.841, 2.664, 19.69], [9.683, 10.329, 18.362], [5.764, 5.904, 25.424], [5.762, 0.658, 25.431], [2.268, 7.566, 21.842], [5.84, 2.457, 21.694], [0.543, 8.634, 21.378], [3.817, 8.812, 21.181], [5.809, 6.362, 19.777], [9.272, 4.815, 21.495], [4.016, 0.976, 23.61], [9.293, 6.2, 19.956], [0.514, 3.632, 21.26], [4.015, 10.011, 25.007], [0.515, 0.978, 23.611], [0.516, 4.758, 24.997], [7.52, 3.682, 21.214], [4.018, 8.756, 23.423], [7.658, 8.914, 21.351], [7.514, 4.756, 24.995], [2.386, 0.749, 18.097], [2.266, 0.661, 25.428], [0.547, 2.087, 19.797], [7.464, 10.21, 19.805], [2.211, 4.772, 21.202], [2.267, 7.346, 23.904], [9.262, 3.464, 25.37], [7.992, 2.488, 19.533], [4.291, 10.526, 20.354], [4.154, 3.834, 21.263], [2.572, 1.182, 20.067], [9.269, 8.717, 25.38], [8.258, 8.91, 18.202], [9.203, 7.496, 21.735], [1.894, 9.93, 20.848], [7.516, 6.232, 23.612], [9.265, 2.095, 23.899], [0.304, 4.857, 19.515], [9.267, 7.348, 23.905], [2.268, 5.905, 25.425], [2.246, 2.28, 21.795], [9.254, 2.252, 21.774], [0.575, 7.416, 19.801], [4.166, 5.214, 19.694], [2.267, 3.465, 25.363], [0.511, 3.504, 23.413], [9.267, 0.66, 25.432], [2.266, 2.094, 23.893], [7.515, 3.505, 23.41], [2.151, 5.593, 17.629], [9.266, 5.905, 25.425], [0.517, 6.229, 23.611], [5.895, 6.64, 17.839], [0.516, 8.755, 23.423], [9.257, 1.043, 20.035], [0.516, 10.011, 25.006], [5.766, 7.347, 23.903], [5.764, 3.463, 25.364], [2.284, 6.047, 19.499], [5.727, 7.934, 21.543], [7.571, 5.128, 19.502], [4.017, 6.23, 23.606], [2.266, 8.717, 25.377], [1.093, 1.829, 14.197], [9.463, 9.995, 21.362], [5.795, 1.403, 18.766], [3.732, 7.712, 19.532], [9.73, 8.102, 10.653], [5.645, 1.214, 14.536], [3.413, 4.301, 11.539], [7.708, 8.841, 14.34], [4.54, 8.543, 16.789], [7.129, 9.269, 16.719], [0.516, 3.436, 17.477], [1.102, 8.938, 17.61], [4.529, 0.832, 16.56], [5.918, 4.993, 21.427], [2.696, 5.044, 15.117], [3.714, 2.744, 13.697], [0.996, 8.644, 14.344], [6.934, 6.417, 14.363], [8.567, 1.346, 12.389], [2.538, 2.681, 16.304], [7.704, 5.542, 16.604]]}, "run_times": ["melt and quench of 2 cells with the learned potential PET-MAD, 64 runs (165 atoms): 3,746 to 5,618 s each on 4 vCPUs (AMD EPYC).", "r²SCAN relaxation, 124 runs (165 atoms): 135 to 843 s each on 16 vCPUs (AMD EPYC, Intel Xeon).", "HSE06 single point, 4 runs (165 atoms): 507 to 550 s each on 16 vCPUs (AMD EPYC)."]}